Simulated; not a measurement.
{"formula": "AgNi(SO4)2", "space_group": "P-1", "property": "refractive index and optical absorption", "method": {"name": "r²SCAN+U by independent particles, moved to HSE06's gap, without excitons, local fields, phonons or spin–orbit coupling", "program": "dft", "known_error": "We have no test on magnets, and in our tests on 54 other crystals with direct gaps over 1.2 eV, it missed the refractive index measured below the gap by 3% on average."}, "notes": ["HSE06 can hold up moments and open a false gap in a compound that is really a metal, as many with one d electron or a mixed valence are.", "The onsets share the error of HSE06's gap. In our tests on 44 magnetic insulators of 3d metals, HSE06 missed the measured gap, mostly an edge of absorption, by 0.7 eV on average, and was usually too wide.", "The remaining notes are on the crystal's structure and ground state.", "In our tests on oxides of divalent Mn or Ni, the gap in r²SCAN with a U was mostly too narrow, by up to 1.8 eV.", "r²SCAN+U can choose the wrong magnetic order, or give one to a crystal that really has none."], "caution": "Some of these results are doubtful; see the notes after them.", "values": {"refractive_index_at_long_wavelengths": 2.4, "electronic_permittivity": 5.78, "refractive_index_at_589_nm": 1.47, "refractive_index_at_589_nm_by_polarisation": {"at 48° from a": 1.05, "at 37° from b": 1.96, "at 46° from c": 1.78}, "birefringence_at_long_wavelengths": 1.175, "birefringence_at_589_nm": 0.919, "abbe_number": null, "onset_of_direct_absorption_at_1_per_μm_eV": 1.3, "onset_above_band_gap_eV": 0.03, "onset_of_direct_absorption_at_10_per_μm_eV": 1.33, "direct_absorption_at_589_nm_per_μm": 27, "efficiency_of_an_ideal_solar_cell_0.5_μm_thick_by_direct_absorption_percent": 32.1}, "structure": {"cell": {"a": 4.805, "b": 8.268, "c": 8.412, "alpha": 114.94, "beta": 96.77, "gamma": 91.2}, "sites": [["Ag", "2i", 0.1608, 0.2052, 0.0074], ["Ni", "2i", 0.2219, 0.7236, 0.4522], ["S", "2i", 0.2369, 0.028, 0.306], ["S", "2i", 0.3283, 0.5335, 0.742], ["O", "2i", 0.0239, 0.4976, 0.745], ["O", "2i", 0.0943, 0.1877, 0.3985], ["O", "2i", 0.0984, 0.8644, 0.3033], ["O", "2i", 0.1979, 0.9889, 0.1095], ["O", "2i", 0.3696, 0.6192, 0.6258], ["O", "2i", 0.4392, 0.6613, 0.9298], ["O", "2i", 0.4616, 0.9509, 0.6339], ["O", "2i", 0.47, 0.3676, 0.6956]], "relaxed_in": "r²SCAN+U (U = 2.4 eV on Ni)", "starting_structure": "a calculated one from the Alexandria database"}, "ground_state": {"method": "r²SCAN+U", "program": "dft", "energy_above_hull_meV_per_atom": 44, "magnetic_order": "antiferromagnetic"}, "notes_on_the_results": {"notes": ["Every transition is moved up by 0.83 eV, which makes the least direct gap 1.30 eV, as in HSE06. The band gap in HSE06 is 1.27 eV, and without phonons nothing is absorbed between the two.", "The transition across r²SCAN+U's least direct gap is weak: its Kane energy 2|p|²/m is 0.04 eV, as a mean over polarisations. No transition at that point up to 3.0 eV higher has a mean Kane energy of 1 eV. But absorption is strong just above that gap, so the transition across the least direct gap doesn't describe the edge.", "The polarisations' onsets lie close together: their spread, from where one reaches 1 per μm to where all do, is 0.02 eV.", "Up to 8 eV, the mean ε₂, smoothed by 0.1 eV, has peaks of 10 at 1.6 eV, 0.53 at 4.3 eV and 0.53 at 6.0 eV.", "Light of 589 nm lies above the direct gap, so the index there is the real part of a complex one, which we haven't tested and which can change fast with the wavelength. The mean index doesn't rise from 656 nm to 486, where it is 1.21 and 0.94, so it has no Abbe number.", "Sunlight (AM1.5G) offers 36.7 mA/cm² above the band gap of 1.27 eV, of which a film 500 nm thick on a mirror, with no reflection at its front, absorbs 35.7. With only the radiative loss of a perfect absorber with that gap, a film's efficiency would be 32.1%. That is as uncertain as the absorption near the edge.", "The shift exceeds the gap that it corrects, so the strength of the absorption near the edge is uncertain. Where that absorption is strong, the index is uncertain too, even at long wavelengths. In a magnet one shift for all transitions is crude, and those within an ion's own shell, which colour many such crystals, are missing.", "The remaining notes are on the crystal's structure and ground state.", "The crystal's relaxation began in space group R-3 with 12 atoms in the primitive cell, and didn't keep that symmetry.", "The crystal lies 44 meV per atom above another structure of this formula, one from our own calculations in space group P-1 too but with its atoms arranged differently.", "Against the structure on which the magnetic orders were first compared, the lowest one's relaxation shifts atoms by up to 0.64 Å."]}, "run_times": {"this_property": ["HSE06 single point with band energies (48 atoms, 18 k-points, bands at 10 k-points, spin-polarised): 2.1 min on 32 vCPUs (AMD EPYC).", "r²SCAN+U single point with independent-particle optics (48 atoms, 192 k-points, 96-point k-mesh for the optics, 347 bands, k·p interpolation between the k-points, spin-polarised): 8.0 min on 16 vCPUs (AMD EPYC).", "r²SCAN+U single point with independent-particle optics (48 atoms, 192 k-points, 1 k-point for the optics, 74 empty bands, spin-polarised): 33 min on 16 vCPUs (AMD EPYC).", "Together these used 12 vCPU-hours."]}}